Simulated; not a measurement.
{"formula": "Mn2Se3", "space_group": "C2/m", "property": "Bader charges", "method": {"name": "r²SCAN, with Bader's analysis of the density", "program": "our DFT code", "known_error": "In our tests on over 100 crystals, our DFT code's and VASP's mean charges of an element differed by 0.01 e in the median, and by about 0.3 e at most, in perchlorates, where our DFT code's match a calculation with all the electrons."}, "notes": ["A Bader charge is not an oxidation state: in a salt it's usually smaller, and in an alloy it also counts how the atoms share the space.", "Our own script averages the atoms' charges, and gives any maximum of the density on a bond between two like atoms of a non-metal or metalloid to those atoms.", "Electrons between the atoms, as in an electride, count as an atom's unless the density has a maximum there.", "The remaining notes are on the crystal's structure and ground state.", "Without a U, r²SCAN can turn an insulating sulfide or selenide with moments into a metal, as r²SCAN did GaV₄S₈ in our tests, though most such metals had no gap in HSE06 either.", "r²SCAN can give a metal moments that are too large, or that the real one lacks, and can choose the wrong order.", "r²SCAN's large moments on Mn made several metals' volumes over 5% too large in our tests."], "values": {"mean_charges_e": {"Mn": 1.19, "Se": -0.8}, "mean_basin_volumes_Å3": {"Mn": 11.2, "Se": 28.6}}, "structure": {"cell": {"a": 6.409, "b": 11.076, "c": 6.491, "beta": 110.16}, "sites": [["Mn", "2a", 0, 0, 0], ["Mn", "2d", 0, 0.5, 0.5], ["Mn", "4g", 0, 0.3404, 0], ["Se", "4i", 0.2589, 0, 0.7425], ["Se", "8j", 0.2502, 0.3384, 0.7721]], "relaxed_in": "r²SCAN", "starting_structure": "a calculated one from the Alexandria database"}, "ground_state": {"method": "r²SCAN", "program": "our DFT code", "energy_above_hull_meV_per_atom": 6, "magnetic_order": "ferromagnetic"}, "run_times": {"this_property": ["Our DFT code, r²SCAN single point with Bader charges (10 atoms, 448 k-points, spin-polarised): 63 s on 16 vCPUs (AMD EPYC)."]}}